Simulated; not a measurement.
{"formula": "Ba3Ho2P4S16", "space_group": "Pbcn", "property": "a calculation that gave no result", "of": "the band gap in LAK, TASK, mTASK or HLE17, semilocal stand-ins for a hybrid", "method": {"name": "a meta-GGA made for gaps, starting from the crystal as relaxed in r²SCAN", "program": "VASP 6.6.1", "settings": {"functional": "HLE17"}, "in_general": "Each meta-GGA is self-consistent on the ground state's structure and magnetic order, without spin–orbit coupling. Against measured gaps, our mean signed errors for s–p semiconductors and for insulators over 4.5 eV were: TASK +0.1 and −0.5 eV, mTASK +0.4 and +0.5, LAK −0.2 and −2.4, HLE17 −0.3 and −1.7, and r²SCAN −0.6 and −2.5. All were low for oxides with empty d shells, and TASK averaged −0.7 in oxides and fluorides. VASP gives the levels, and our own scripts find the band edges. Any check in GPAW calls Libxc through a wrapper of our own for LAK and HLE17, and makes some of its PAW files afresh.", "caveats": ["Our PAW files hold the 4f electrons of Ho in the core, as those of a trivalent ion, so its 4f moments and levels are left out unless a method treats that shell by name."]}, "notes": ["Its times may leave out other runs that it had begun."], "structure": {"cell": {"a": 19.261, "b": 10.336, "c": 12.676}, "sites": [["Ba", "4c", 0, 0.1171, 0.25], ["Ba", "8d", 0.227, 0.2104, 0.6085], ["Ho", "8d", 0.0732, 0.3721, 0.8874], ["P", "8d", 0.1023, 0.4952, 0.1399], ["P", "8d", 0.131, 0.0638, 0.9514], ["S", "8d", 0.0163, 0.388, 0.0988], ["S", "8d", 0.0321, 0.1209, 0.915], ["S", "8d", 0.0683, 0.3207, 0.6701], ["S", "8d", 0.1471, 0.0705, 0.1123], ["S", "8d", 0.15, 0.1142, 0.3939], ["S", "8d", 0.1515, 0.434, 0.2697], ["S", "8d", 0.1669, 0.4951, 0.514], ["S", "8d", 0.1912, 0.2097, 0.8857]], "relaxed_in": "r²SCAN", "starting_structure": "a measured one from the Crystallography Open Database"}, "notes_on_the_results": {"notes": ["It was stopped before it finished."]}, "run_times": {"this_calculation": ["VASP, HLE17 ground state and band-edge search, unfinished (100 atoms, 4 k-points): 8.0 h on 60 vCPUs (AMD EPYC)."]}}